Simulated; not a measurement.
{"formula": "CoNi3Rh2", "space_group": "C2/m", "property": "magnetocrystalline anisotropy and orbital moments", "method": {"name": "r²SCAN with spin–orbit coupling, in the projected form, by second variation, summed by tetrahedra, without the spins' canting", "program": "dft", "known_error": "On 20 ferromagnetic metals in our tests, given their measured structures and orders, it had the measured easy direction for 16 and the anisotropy constant within a factor of two for 10, but another order can reverse its sign. r²SCAN has no unique form for spins that can tilt. On 60 random magnets with small cells, in the DFT code but with smearing, older PAW data and coarser k-meshes, the spin–orbit part in its multicollinear form, which we trust less, differed from the projected form's by a median of 21%, and had the other sign for 6."}, "notes": ["The anisotropy field is 2K/M, the magnetic hardness is √(K/μ₀M²), and the bound on the energy product is for a coercivity as large as that field.", "The anisotropy is for 0 K, and includes the dipolar energy. We haven't tested the orbital moments against measurements.", "An element's sites are numbered as they come in the structure.", "The remaining notes are on the crystal's structure and ground state.", "r²SCAN puts the magnetic metals Cr, Fe and Co too low in energy beside many of their compounds, so one that has been made can seem unstable, most of all where that element is among its competing phases.", "r²SCAN can give a metal moments that are too large, or that the real one lacks, and can choose the wrong order."], "caution": "The crystal's structure or ground state is in some doubt; see the notes after the results.", "values": {"anisotropy_constant_MJ_per_m3": 0.68, "anisotropy_energy_meV_per_magnetic_atom": 0.076, "easy_axis": "[−0.01 0 1]", "hard_axis": "b", "direction_is_clear_of_the_k_point_error": true, "anisotropy_field_T": 1.7, "magnetic_hardness_parameter": 0.92, "bound_on_the_energy_product_kJ_per_m3": 201, "spin_magnetisation_T": 1.01, "orbital_moments_μB": {"spins along [−0.01 0 1]": {"Co": 0.085, "Ni1": 0.061, "Ni2": 0.061, "Rh": 0.046}, "spins along [1 0 0.37]": {"Co": 0.107, "Ni1": 0.062, "Ni2": 0.054, "Rh": 0.052}}}, "structure": {"cell": {"a": 12.541, "b": 2.596, "c": 4.422, "beta": 95.86}, "sites": [["Co", "2a", 0, 0, 0], ["Ni", "2d", 0, 0.5, 0.5], ["Ni", "4i", 0.1629, 0, 0.3884], ["Rh", "4i", 0.3361, 0, 0.1171]], "relaxed_in": "r²SCAN", "starting_structure": "a calculated one from the Alexandria database"}, "ground_state": {"method": "r²SCAN", "program": "dft", "energy_above_hull_meV_per_atom": 48, "magnetic_order": "ferromagnetic"}, "notes_on_the_results": {"notes": ["Spin–orbit coupling is added to the collinear state by second variation. In r²SCAN the spin moments within atomic spheres are Co 2.16, Ni1 0.94, Ni2 0.94, Rh 0.80 μB. The magnetic atoms are taken to be those of Co, Ni1 and Ni2.", "The easiest direction is [−0.01 0 1]. Spins along [1 0 0.37] cost 0.076 meV per magnetic atom more, and along b, the hardest, 0.253. The barrier between the first two is K = 0.68 MJ/m³, to within about 0.07 from the k-points and how they are summed.", "In meV per magnetic atom, the energy along [1 0 0.37] less that along [−0.01 0 1] is made of +0.073 from spin–orbit coupling in second variation with smearing, +0.002 from removing the smearing and +0.002 from the dipolar fields between the atoms (without a sample's shape). Half the change in each element's spin–orbit energy is Co −0.025, Ni −0.006, Rh +0.105. That splits what two elements cause together equally between them, and would add up to the first part if second order were exact.", "Orbital moments are means over a site's atoms, projected on orthogonalised (Löwdin) atomic orbitals, in second variation, and positive where parallel to the atom's spin.", "The dipolar part is summed over the spin density of the run without spin–orbit coupling. It leaves out each atom's field on itself, taking an atom to be all the points that lie nearest to it. With touching spheres as the atoms, it would be +0.001 meV per magnetic atom, in place of +0.002.", "In its projected form, r²SCAN sees the spin density only along the direction that is being tested, so a tilt of the spins away from that direction has no exchange field. Symmetry lets the spins cant when they lie along some of these directions. The projected form leaves out the energy of that canting, which can exceed the whole anisotropy, and reverse its sign.", "The finest k-mesh has 4,704 points. The directions' energies are summed on it by tetrahedra, which have no smearing but converge more slowly with the k-mesh. The density, the spin and orbital moments and the elements' shares have a Gaussian smearing of 0.1 eV. The PAW data and the cutoff, of 561 eV, are the defaults of the DFT code.", "The remaining notes are on the crystal's structure and ground state.", "The ground state leaves out spin–orbit coupling, which is strong on Rh, and can change or remove the moments, and with them the order and any gap."]}, "run_times": {"this_property": ["r²SCAN single point (6 atoms, 588 k-points, spin-polarised): 71 s on 4 vCPUs (Intel Xeon).", "NumPy and SciPy, dipolar sum over the spin density: 4 s on 4 vCPUs (Intel Xeon).", "r²SCAN single point with force-theorem magnetic anisotropy, continued from the converged state (6 atoms, 588 k-points, 4,704-point k-mesh for the non-self-consistent bands, spin-polarised): 11 min on 4 vCPUs (Intel Xeon).", "Together these used 47 vCPU-minutes."]}}